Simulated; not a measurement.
{"formula": "HgGeI4", "space_group": "C2/m", "property": "relaxed structure and formation energy", "method": {"name": "r²SCAN+rVV10", "program": "our DFT code", "known_error": "On layered crystals in our tests, it missed measured formation enthalpies by 0.08 eV per atom and volumes by 1.9% on average. Its competing phases and elements may have used any of our builds. Put on one zero, their energies agreed within 0.13 meV per atom in nine of ten, but about one magnetic run in fifty ended in another state."}, "notes": ["A learned potential took the relaxation's first steps, and DFT finished it. No distortion of lower symmetry was looked for, except any that an order of spins or orbitals brings, so the crystal may be unstable against one.", "The values with spin–orbit coupling rest on a further run, with no atom moved. All the others leave it out. In our tests on six compounds, our DFT code and VASP differed by 0.01 eV per atom on average in the coupling's effect on the formation energy.", "The hull is built from a list of measured and predicted phases of these elements, in the same method. Most of those were relaxed by a learned potential and then loosely by DFT, which in a few left the potential's cell as it was.", "A label such as I1 counts that element's sites, in the structure's order.", "Our list of phases has no other structure of this formula, so none was compared."], "caution": "Some of these results are doubtful; see the notes after them.", "values": {"formation_energy_eV_per_atom": -0.294, "energy_above_hull_meV_per_atom": 26, "cohesive_energy_eV_per_atom": 2.06, "band_gap_eV": 1.09, "gap_is_direct": false, "least_direct_gap_eV": 1.68, "density_g_per_cm3": 6.04, "volume_Å3_per_atom": 35.8, "magnetic_order": "none", "formation_energy_with_spin_orbit_eV_per_atom": -0.282, "band_gap_with_spin_orbit_eV": 1.05, "least_direct_gap_with_spin_orbit_eV": 1.54, "dimensions_of_bonding": 2, "is_polar": false, "nearest_neighbours_Å": {"Ge–I": 3.0, "Hg–I": 3.02}, "neighbours": {"Hg": "6 I (4 at 3.02 and 2 at 3.05 Å) [HgI₆ octahedron]", "Ge": "6 I at 3.00 Å [GeI₆ octahedron]", "I1": "2 Ge at 3.00 Å and 1 Hg at 3.05 Å", "I2": "1 Ge at 3.00 Å and 2 Hg at 3.02 Å"}, "lowest_mixture_of_other_formulas": [{"formula": "GeI2", "space_group": "R-3m", "share_of_atoms": 0.5, "formation_energy_eV_per_atom": -0.307, "structure_is_from": "the Materials Project"}, {"formula": "HgI2", "space_group": "Cmc2_1", "share_of_atoms": 0.5, "formation_energy_eV_per_atom": -0.332, "structure_is_from": "the Materials Project"}], "energy_above_that_mixture_meV_per_atom": 26}, "structure": {"cell": {"a": 15.554, "b": 4.254, "c": 7.304, "beta": 117.28}, "sites": [["Hg", "2a", 0, 0, 0], ["Ge", "2d", 0, 0.5, 0.5], ["I", "4i", 0.1279, 0, 0.465], ["I", "4i", 0.3727, 0, 0.0424]], "relaxed_in": "r²SCAN+rVV10", "before_relaxation": {"source": "a calculated one from the Alexandria database", "space_group": "C2/m", "cell": {"a": 16.675, "b": 4.334, "c": 7.499, "beta": 116.15}, "sites": [["Hg", "2a", 0, 0, 0], ["Ge", "2d", 0, 0.5, 0.5], ["I", "4i", 0.1179, 0, 0.4573], ["I", "4i", 0.3833, 0, 0.0529]]}}, "notes_on_the_results": {"notes": ["Through its 6 I, Hg shares edges with 2 Hg and 4 Ge. Through its 6 I, Ge shares edges with 4 Hg and 2 Ge.", "The strongest bonds, judged by their lengths, form layers, and the shortest contact between those is I–I at 4.16 Å.", "The formation energy is relative to solid Hg, diamond Ge and solid I₂.", "No moments survive from a start with parallel spins.", "The band gap is indirect, from a point near k = (0.08, 0.23, −0.4) to a point near k = (1, 0.46, −0.5). The least direct gap lies at a point near k = (0.95, 0.46, −0.44). Here k is in the reciprocal axes of the conventional cell.", "At its size, the gap in r²SCAN+rVV10 is typically 20 to 40% too narrow, by our tests, and can be under half the real one."]}, "run_times": {"relaxation_and_ground_state": ["The learned potential PET-MAD, first guess at the structure, which DFT may not use (6 atoms): 11 s on 4 vCPUs (AMD EPYC).", "Our DFT code, r²SCAN+rVV10 single point, 2 runs (6 atoms): 10 s (36 k-points) and 19 s (48 k-points, spin-polarised) on 4 vCPUs (Intel Xeon).", "Our DFT code, r²SCAN+rVV10 relaxation (6 atoms, 48 k-points, 7 steps): 29 s on 4 vCPUs (Intel Xeon).", "Our DFT code, r²SCAN+rVV10 relaxation (6 atoms, 200 k-points, 5 steps): 8 s on 16 vCPUs (Intel Xeon).", "Our DFT code, r²SCAN+rVV10 single point with band energies, 3 runs (6 atoms, 48 k-points): from 18 s (bands at 45 k-points) to 29 s (bands at 93 k-points) on 4 vCPUs (Intel Xeon), summing to 66 s.", "Our DFT code, r²SCAN+rVV10+SOC single point with band energies (6 atoms, 36 k-points, bands at 12 k-points): 11 s on 16 vCPUs (Intel Xeon).", "Together these used 14 vCPU-minutes."]}}